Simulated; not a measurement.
{"formula": "Rb2TeCl6", "space_group": "Fm-3m", "property": "orbital make-up of the electronic states", "method": {"name": "r²SCAN+rVV10, with Löwdin's projections of the states", "program": "our DFT code", "known_error": "In our tests on 61 crystals, our DFT code and VASP agreed within 0.05 eV on a centre and 1 point on a share nine times in ten, but another choice of orbitals often changes a share by 10 to 60% of itself, and typically moves a centre by 0.1 eV, or by 0.3 for an early metal's d and 0.7 for a metal's p."}, "notes": ["Our DFT code projects the states on free atoms' orbitals, made orthogonal by Löwdin's method, and our own script averages over energy, so counts and shares are approximate.", "A shell's centre is the mean energy of the middle 80% of its filled states, over all its element's atoms, and its marks are the means around their 10% and 90% points. Its count includes its share of the bonds, so a formally empty shell has one too.", "Energies are from the valence-band top, and states are counted down to −17 eV. A shell may have gaps between its marks, so its centre is a mean and needn't be a level. Weight in a distant band can pull a mark far out, and the centre too.", "The shares of the highest filled and the lowest empty state are means over any states that are degenerate with them. Those within 0.3 eV can differ, since a flatter band nearby can outweigh that state.", "The rest of the states lies in shells that aren't named, such as most elements' outer s, or in no orbital, as between the atoms. Most metals' empty p shells aren't projected on, so their neighbours' counts and shares take in part of that weight.", "These states are calculated without spin–orbit coupling, which would split Rb 4p and Te 5p.", "The remaining notes are on the crystal's structure and ground state.", "The gap of a halide in r²SCAN+rVV10 is typically 25 to 35% too narrow, by our tests.", "With spin–orbit coupling a gap in r²SCAN+rVV10 is usually too narrow, so it needn't be nearer the real one than the gap without."], "caution": "The crystal's structure or ground state is in some doubt; see the notes after the results.", "structure": {"cell": {"a": 10.145}, "sites": [["Rb", "8c", 0.25, 0.25, 0.25], ["Te", "4a", 0, 0, 0], ["Cl", "24e", 0.2507, 0, 0]], "relaxed_in": "r²SCAN+rVV10", "starting_structure": "a measured one from the Crystallography Open Database"}, "values": {"filled_shells": {"Rb 4p": {"electrons_per_atom": 6.0, "centre_eV": -9.57, "lower_mark_eV": -9.6, "upper_mark_eV": -9.5}, "Te 5s": {"electrons_per_atom": 2.0, "centre_eV": -10.54, "lower_mark_eV": -15.9, "upper_mark_eV": -0.3}, "Te 5p": {"electrons_per_atom": 2.6, "centre_eV": null, "lower_mark_eV": null, "upper_mark_eV": -4.7}, "Cl 3p": {"electrons_per_atom": 5.5, "centre_eV": -2.23, "lower_mark_eV": -4.3, "upper_mark_eV": -1.2}}, "shares_within_0.3_eV_of_the_valence_band_top_percent": {"Cl 3p": 81, "Te 5s": 18, "the rest": 1}, "shares_within_0.3_eV_of_the_conduction_band_bottom_percent": {"Te 5p": 55, "Cl 3p": 35, "the rest": 10}, "shares_of_the_highest_filled_state_percent": {"Cl 3p": 82, "Te 5s": 18, "the rest": 1}, "shares_of_the_lowest_empty_state_percent": {"Te 5p": 56, "Cl 3p": 33, "the rest": 11}}, "ground_state": {"method": "r²SCAN+rVV10", "program": "our DFT code", "energy_above_hull_meV_per_atom": 0, "magnetic_order": "none"}, "notes_on_the_results": {"notes": ["Part of Te 5p lies far down, among the s bands, which pull its lower mark down to −14.8 eV, and can pull its centre too, which comes out at −6.04 eV, so neither is given as a value.", "The highest energy at which Rb 4p holds most of the states is −9.50 eV, and the next band begins 4.15 eV above that.", "The remaining notes are on the crystal's structure and ground state.", "Only estimates put some other structures of this formula higher, so one may still be lower. They rest on stored DFT results in our DFT code's r²SCAN, shifted by a fit to the scale of our DFT code's r²SCAN+rVV10. Only the shift depends on structures that a learned potential relaxed."]}, "run_times": {"this_property": ["Our DFT code, r²SCAN+rVV10 single point with density of states (9 atoms, 5×5×5 k-mesh, 10×10×10 k-mesh for the density of states): 8 s on 16 vCPUs (AMD EPYC)."]}}